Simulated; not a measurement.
{"property": "energy of a planar fault", "host": "SiC", "host_structure": "zinc-blende", "fault": "antiphase boundary on (1 1 0)", "series": ["The antiphase boundary on (1 1 0) in zinc-blende crystals", "Planar faults in zinc-blende SiC"], "definition": "The energy is the excess over the perfect crystal, for each unit of the fault's area. The two elements change places across the boundary, so that as built like atoms bond, as many of each. As it relaxed, its two sides moved 0.4 Å sideways from the ideal structure's.", "method": "r²SCAN, with plane waves and PAW, in a periodic cell of 76 atoms with no vacuum, and two boundaries in its 59 Å. The learned potential PET-MAD relaxed 4 shaken starts, and 4 in cells doubled in the plane. r²SCAN relaxed the ideal structure, the potential's lowest and a shake of the best, with the atoms and the cell's third vector free. No atom was added or removed. The plane waves faded out smoothly about a cutoff of 390 eV, with Gaussian smearing of 0.01 eV, and energies are taken to zero width. It was relaxed on 9×6×1 k-points, and its energy is on 15×11×1. The DFT code's search for lower electronic states ran on each final structure, and included magnetic ones. HSE06, PBEsol and LDA repeated it as single points on r²SCAN's structures, at 390, 390 and 390 eV. The structures were scaled by 1.000 for PBEsol and 0.994 for LDA, which brings the pure host to that functional's own volume. HSE06 took the coarser mesh, and its energies add r²SCAN's change from that to the finer one. TASK gave band edges alone. There is no spin–orbit coupling, and no vibration or temperature. Neighbours are listed out to 2.30 Å, or to 1.22 times the nearest one's distance if that is more.", "known_errors": "Boundaries of this sort haven't been checked against measurements. Cells half as long again moved 14 faults' energies by 1.2 mJ/m² (0.5%) on average, and at most by 9 (2.5%). A search with about three times the starts changed none of 19 boundaries drawn at random.", "fault_energy_mJ_per_m2": {"r2SCAN": 2264, "HSE06": 2180, "PBEsol": 2008, "LDA": 2073}, "agreement": "The methods agree on the sign. They span 256, or 12% of their mean size.", "band_edges": {"about": "These are one-electron levels of the repeated cell, with no exciton. Each shift is from the perfect crystal's edge, aligned by the atoms' potentials midway between faults, and a narrowing over the gap means that the bands overlap. r²SCAN looked for the edges at the crystal's valleys and along lines of the plane's zone, and the other functionals took its best k-points, which are in the cell's first two reciprocal vectors. A share is a level's within 4 Å of a fault's middle, where 32% of the atoms lie. A level that the fault binds weakly or repels depends on the faults' spacing. A shift away from the gap comes from the repetition, and a lone fault has none. Against 12 measured falls of an exciton's energy at stacking faults, HSE06's narrowing had a median error of 23% (0.03 eV). It was within 15% for six of seven faults in 4H-SiC and 78% too large for the (4,1) fault, and 31 to 52% too small in GaN, ZnO and GaAs. Other boundaries' levels weren't checked. Cells half as long again moved five narrowings by 0.02 eV (14%) on average, and more than doubled 3C-SiC's, which is polar.", "HSE06": {"perfect_gap_eV": 2.227, "narrowing_eV": 0.84, "last_filled_level": {"shift_eV": 0.866, "share_near_a_fault": 0.9, "k_in_the_plane": [0.0, 0.0]}, "first_empty_level": {"shift_eV": 0.025, "share_near_a_fault": 0.3, "k_in_the_plane": [0.5, 0.0]}}, "r2SCAN": {"perfect_gap_eV": 1.723, "narrowing_eV": 0.839, "last_filled_level": {"shift_eV": 0.859, "share_near_a_fault": 0.9, "k_in_the_plane": [0.0, 0.0]}, "first_empty_level": {"shift_eV": 0.02, "share_near_a_fault": 0.31, "k_in_the_plane": [0.5, 0.0]}}, "TASK": {"perfect_gap_eV": 1.994, "narrowing_eV": 0.968, "last_filled_level": {"shift_eV": 0.992, "share_near_a_fault": 0.91, "k_in_the_plane": [0.0, 0.0]}, "first_empty_level": {"shift_eV": 0.024, "share_near_a_fault": 0.31, "k_in_the_plane": [0.5, 0.0]}}, "agreement_on_the_narrowing": "The methods agree on the sign. They span 0.129, or 15% of their mean size."}, "at_the_fault_r2SCAN": {"energy_for_each_cell_of_the_plane_meV": 1896.7, "area_of_that_cell_ang2": 13.42, "on_the_coarser_mesh_mJ_per_m2": 2264, "expansion_along_the_normal_ang": 0.09, "nearest_inequivalent_atoms": [{"element": "C", "height_ang": -5.45, "neighbours_ang": "2 Si at 1.881, 2 Si at 1.886"}, {"element": "Si", "height_ang": -5.43, "neighbours_ang": "3 C at 1.887, 1 C at 1.898"}, {"element": "Si", "height_ang": -3.91, "neighbours_ang": "1 C at 1.866, 3 C at 1.884"}, {"element": "C", "height_ang": -3.87, "neighbours_ang": "2 Si at 1.885, 2 Si at 1.899"}, {"element": "C", "height_ang": -2.4, "neighbours_ang": "2 Si at 1.868, 2 Si at 1.884"}, {"element": "Si", "height_ang": -2.32, "neighbours_ang": "2 C at 1.884, 1 C at 1.900, 1 C at 1.925"}, {"element": "Si", "height_ang": -0.87, "neighbours_ang": "1 C at 1.869, 2 C at 1.893, 1 Si at 2.291"}, {"element": "C", "height_ang": -0.74, "neighbours_ang": "1 C at 1.638, 2 Si at 1.893, 1 Si at 1.925"}]}, "starts_on_the_coarser_mesh_r2SCAN": [{"start": "the ideal structure", "atoms": 76, "energy_mJ_per_m2": 2264, "sideways_move_from_the_ideal_ang": 0.41, "ended": "as the one given"}, {"start": "the potential's lowest", "atoms": 76, "energy_mJ_per_m2": 2264, "sideways_move_from_the_ideal_ang": 0.41}, {"start": "a shake of the best", "atoms": 76, "energy_mJ_per_m2": 2264, "sideways_move_from_the_ideal_ang": 0.41}], "perfect_crystal_r2SCAN": {"space_group": "F-43m (216)", "unstrained_cell_to_which_the_indices_refer": {"a_ang": 4.356, "b_ang": 4.356, "c_ang": 4.356, "alpha": 90.0, "beta": 90.0, "gamma": 90.0}, "bulk_modulus_at_fixed_shape_and_sites_GPa": 227, "unstrained_gap_eV": 1.72, "atoms": [{"element": "Si", "neighbours_ang": "4 C at 1.886", "bader_charge_e": 2.89}, {"element": "C", "neighbours_ang": "4 Si at 1.886", "bader_charge_e": -2.89}]}, "structure_r2SCAN": {"space_group": "Pmma (51)", "cell_ang": [[3.08, 0.0, 0.0], [0.0, 4.356, 0.0], [0.0, 0.0, 58.708]], "atoms_ang": ["Si 1.540 2.385 0.678", "C 0.000 3.474 0.678", "Si 0.000 0.207 2.219", "C 1.540 1.296 2.218", "Si 1.540 2.384 3.758", "C 0.000 3.473 3.760", "Si 0.000 0.206 5.301", "C 1.540 1.295 5.296", "Si 1.540 2.384 6.835", "C 0.000 3.473 6.845", "Si 0.000 0.208 8.388", "C 1.540 1.296 8.369", "Si 1.540 2.385 9.903", "C 0.000 3.472 9.940", "Si 0.000 0.212 11.492", "C 1.540 1.293 11.417", "Si 1.540 2.375 12.942", "C 0.000 3.468 13.072", "C 0.000 -0.201 14.558", "Si 1.540 0.893 14.688", "C 1.540 1.974 16.213", "Si 0.000 3.056 16.138", "C 0.000 -0.204 17.690", "Si 1.540 0.883 17.727", "C 1.540 1.971 19.260", "Si 0.000 3.059 19.242", "C 0.000 -0.206 20.785", "Si 1.540 0.883 20.795", "C 1.540 1.972 22.334", "Si 0.000 3.061 22.329", "C 0.000 -0.206 23.870", "Si 1.540 0.883 23.872", "C 1.540 1.972 25.412", "Si 0.000 3.061 25.411", "C 0.000 -0.207 26.952", "Si 1.540 0.882 26.952", "C 1.540 1.971 28.492", "Si 0.000 3.060 28.492", "C 0.000 -0.207 30.032", "Si 1.540 0.882 30.032", "C 1.540 1.972 31.572", "Si 0.000 3.061 31.573", "C 0.000 -0.206 33.114", "Si 1.540 0.883 33.112", "C 1.540 1.972 34.650", "Si 0.000 3.061 34.655", "C 0.000 -0.206 36.199", "Si 1.540 0.883 36.189", "C 1.540 1.971 37.724", "Si 0.000 3.059 37.742", "C 0.000 -0.204 39.294", "Si 1.540 0.883 39.257", "C 1.540 1.974 40.771", "Si 0.000 3.056 40.846", "C 0.000 -0.201 42.426", "Si 1.540 0.893 42.296", "Si 1.540 2.375 44.042", "C 0.000 3.468 43.912", "Si 0.000 0.212 45.492", "C 1.540 1.293 45.567", "Si 1.540 2.385 47.081", "C 0.000 3.472 47.044", "Si 0.000 0.208 48.596", "C 1.540 1.296 48.614", "Si 1.540 2.384 50.149", "C 0.000 3.473 50.139", "Si 0.000 0.206 51.683", "C 1.540 1.295 51.688", "Si 1.540 2.384 53.226", "C 0.000 3.473 53.224", "Si 0.000 0.207 54.765", "C 1.540 1.296 54.766", "Si 1.540 2.385 56.306", "C 0.000 3.474 56.306", "Si 0.000 0.207 57.846", "C 1.540 1.296 57.846"]}, "run_times": ["r²SCAN relaxation of the perfect crystal, in the DFT code (2 atoms): 8 s on 8 vCPUs (AMD EPYC).", "a search of a boundary's structures on the learned potential PET-MAD (76 atoms): 56 s on 16 vCPUs (AMD EPYC).", "r²SCAN relaxation of a fault, with single points of it and of the perfect crystal, in the DFT code (76 atoms): 662 s on 16 vCPUs (AMD EPYC).", "HSE06 single points on r²SCAN's structures, in the DFT code (76 atoms): 659 s on 32 vCPUs (Intel Xeon).", "PBEsol search for the perfect crystal's volume, in the DFT code (2 atoms): 3 s on 8 vCPUs (AMD EPYC).", "PBEsol single points on r²SCAN's structures, in the DFT code, 2 runs (76 atoms): 127 to 134 s each on 16 vCPUs (Intel Xeon).", "LDA search for the perfect crystal's volume, in the DFT code (2 atoms): 4 s on 8 vCPUs (AMD EPYC).", "LDA single points on r²SCAN's structures, in the DFT code, 2 runs (76 atoms): 83 to 226 s each on 16 vCPUs (Intel Xeon).", "TASK single points on r²SCAN's structures, in the DFT code, 2 runs (76 atoms): 227 to 238 s each on 16 vCPUs (Intel Xeon)."]}